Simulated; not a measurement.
{"formula": "MgCoMn3O8", "space_group": "R-3m", "property": "Bader charges", "method": {"name": "r²SCAN+U (U = 2.3 eV on Co and 1.7 eV on Mn), with Bader's analysis of the density", "program": "our DFT code", "known_error": "In our tests on over 100 crystals, our DFT code's and VASP's mean charges of an element differed by 0.01 e in the median, and by about 0.3 e at most, in perchlorates, where our DFT code's match a calculation with all the electrons."}, "notes": ["Sites are numbered by element in the order of the structure's list, and are given only where an element's atoms differ by 0.05 e or more.", "A Bader charge is not an oxidation state: in a salt it's usually smaller, and in an alloy it also counts how the atoms share the space.", "Our own script averages the atoms' charges, and gives any maximum of the density on a bond between two like atoms of a non-metal or metalloid to those atoms.", "The remaining notes are on the crystal's structure and ground state.", "In our tests on oxides, the gap in r²SCAN with a U missed measured ones by 0.5 eV on average, and was about as often too wide as too narrow.", "r²SCAN+U can choose the wrong magnetic order, or give one to a crystal that really has none."], "values": {"mean_charges_e": {"Mg": 1.76, "Co": 1.45, "Mn": 1.97, "O": -1.14}, "charges_of_unlike_sites_e": {"O1": -1.01, "O2": -1.18}, "mean_basin_volumes_Å3": {"Mg": 4.5, "Co": 9.7, "Mn": 6.7, "O": 13.5}}, "structure": {"cell": {"a": 5.789, "c": 14.727}, "sites": [["Mg", "3a", 0, 0, 0], ["Co", "3b", 0, 0, 0.5], ["Mn", "9e", 0.5, 0, 0], ["O", "6c", 0, 0, 0.2674], ["O", "18h", 0.1544, 0.8456, 0.5982]], "relaxed_in": "r²SCAN+U (U = 2.3 eV on Co and 1.7 eV on Mn)", "starting_structure": "a calculated one from the Materials Project"}, "ground_state": {"method": "r²SCAN+U", "program": "our DFT code", "energy_above_hull_meV_per_atom": 51, "magnetic_order": "ferrimagnetic"}, "notes_on_the_results": {"notes": ["The remaining notes are on the crystal's structure and ground state.", "The crystal's relaxation began in space group C2/m with 13 atoms in the primitive cell, and ended within 0.03 Å of the higher symmetry of space group R-3m."]}, "run_times": {"this_property": ["Our DFT code, r²SCAN+U single point with Bader charges (13 atoms, 294 k-points, spin-polarised): 34 s on 16 vCPUs (Intel Xeon)."]}}